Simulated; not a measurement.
{"formula": "YHSe", "space_group": "P-6m2", "property": "refractive index and optical absorption", "method": {"name": "r²SCAN by independent particles, moved to HSE06's gap, without excitons, local fields, phonons or spin–orbit coupling", "program": "dft", "known_error": "In our tests on 54 crystals with direct gaps over 1.2 eV, it missed the refractive index measured below the gap by 3% on average, while Abbe numbers were about a quarter too high, and absorption near the edge was often only half the measured."}, "notes": ["The onsets share the error of HSE06's gap. In our tests on 150 semiconductors to which it gave 1 to 4 eV, HSE06 missed the measured gap by 0.3 eV on average, and was up to about 1 eV too narrow in ionic ones.", "The remaining notes are on the crystal's structure and ground state.", "The gap in r²SCAN is typically 20 to 30% too narrow, by our tests."], "values": {"refractive_index_at_long_wavelengths": 2.72, "electronic_permittivity": 7.39, "refractive_index_at_589_nm": 2.92, "refractive_index_at_589_nm_by_polarisation": {"across c": 2.92, "along c": 2.93}, "birefringence_at_long_wavelengths": 0.032, "birefringence_at_589_nm": 0.008, "abbe_number": null, "onset_of_direct_absorption_at_1_per_μm_eV": 2.75, "onset_above_band_gap_eV": 0.44, "onset_of_direct_absorption_at_10_per_μm_eV": 3.72, "direct_absorption_at_589_nm_per_μm": 0, "efficiency_of_an_ideal_solar_cell_0.5_μm_thick_by_direct_absorption_percent": 6.3}, "structure": {"cell": {"a": 3.839, "c": 3.919}, "sites": [["Y", "1a", 0, 0, 0], ["H", "1c", "1/3", "2/3", 0], ["Se", "1f", "2/3", "1/3", 0.5]], "relaxed_in": "r²SCAN", "starting_structure": "a calculated one from the Materials Project"}, "ground_state": {"method": "r²SCAN", "program": "dft", "energy_above_hull_meV_per_atom": 0, "magnetic_order": "none"}, "notes_on_the_results": {"notes": ["Every transition is moved up by 0.39 eV, which makes the least direct gap 2.74 eV, as in HSE06. The band gap in HSE06 is 2.31 eV, and without phonons nothing is absorbed between the two.", "The transition across r²SCAN's least direct gap, at A, is allowed: its Kane energy 2|p|²/m is 10.06 eV, as a mean over polarisations (15 across c and 0.00 along c). That is summed over the 2 transitions within about 0.03 eV of the lowest.", "Some polarisation reaches 1 per μm at 2.74 eV, and at 3.68 eV all of them do, a spread of 0.94 eV. By axis, it is first reached at 2.74 eV across c and 3.68 eV along c.", "Up to 10 eV, the mean ε₂, smoothed, has peaks of 13 at 4.5 eV and 14 at 5.8 eV.", "The mean index rises by 0.1959 from 656 to 486 nm, for an Abbe number of 9.8, which doesn't count, since the crystal absorbs at or near those wavelengths.", "Sunlight (AM1.5G) offers 8.8 mA/cm² above the band gap of 2.31 eV, of which a film 500 nm thick on a mirror, with no reflection at its front, absorbs 3.5 by direct transitions. With only the radiative loss of a perfect absorber with that gap, a film's efficiency would be 6.3%. With so indirect a gap a real film also absorbs with a phonon's help, as silicon does, and could be far more efficient.", "The remaining notes are on the crystal's structure and ground state.", "An estimate puts this formula's other structure higher. It rests on a stored DFT result in the DFT code's r²SCAN+rVV10, shifted by a fit to the scale of the DFT code's r²SCAN. Only the shift depends on a structure that a learned potential relaxed."]}, "run_times": {"this_property": ["HSE06 single point with band energies (3 atoms, 6×6×6 k-mesh, bands at 1 k-point): 6 s on 16 vCPUs (AMD EPYC).", "r²SCAN single point with independent-particle optics, 2 runs (3 atoms, 448 k-points): 5 s (1 k-point for the optics, 11 empty bands) and 22 s (16 empty bands) on 4 vCPUs (AMD EPYC).", "Together these used 3.4 vCPU-minutes."]}}